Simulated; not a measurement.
{"formula": "Pd2GeO6", "space_group": "C2/m", "property": "infrared spectrum", "method": {"name": "r²SCAN+rVV10, from the harmonic vibrations at Γ and the Born charges, with the response to a field in r²SCAN", "program": "dft", "known_error": "In our tests of r²SCAN on 200 measured infrared and Raman lines of 41 crystals, half of the frequencies were within 1.6% and nine in ten within 7%, soft ones worst, but no intensity was compared with a measurement."}, "notes": ["By symmetry, the optical modes are 8Ag + 4Bg, seen in Raman spectra alone; and 4Au + 8Bu, seen in infrared spectra alone.", "Only a few kinds of bond are examined in naming a mode's motion, so it may also stretch others.", "The lines are at their harmonic, transverse frequencies. Stability away from Γ wasn't calculated. Intensities are areas, averaged over directions and for a mole of the formula as it's written. A relative one has the largest as 100, and is null where symmetry forbids the line. Brackets give the direction of the field that is absorbed. Only the main shares of the kinetic energy are given.", "The remaining notes are on the crystal's structure and ground state.", "In our tests on compounds of Rh, Ir, Pd, Pt or Au with oxygen or a halogen, the gap in r²SCAN+rVV10 was typically 30 to 50% narrower than HSE06's, which may itself be too wide."], "caution": "Some of these results are doubtful; see the notes after them.", "structure": {"cell": {"a": 12.231, "b": 2.971, "c": 5.565, "beta": 96.67}, "sites": [["Pd", "4i", 0.3362, 0, 0.6696], ["Ge", "2a", 0, 0, 0], ["O", "4i", 0.1545, 0, 0.0885], ["O", "4i", 0.1725, 0, 0.5713], ["O", "4i", 0.4984, 0, 0.7743]], "relaxed_in": "r²SCAN+rVV10", "starting_structure": "a calculated one from the Alexandria database"}, "values": {"infrared_active_lines": 12, "strongest_line_cm-1": 564, "its_intensity_km_per_mol": 1449, "total_intensity_km_per_mol": 5794, "highest_polar_longitudinal_frequency_cm-1": 664, "lines": [{"frequency_cm-1": 132, "symmetry": "Ag", "relative_intensity": null, "raman_active": true, "kinetic_energy": "Pd 78%, O 22%"}, {"frequency_cm-1": 134, "symmetry": "Bu (⊥ b)", "relative_intensity": 0, "raman_active": false, "kinetic_energy": "Ge 53%, O 25%, Pd 22%"}, {"frequency_cm-1": 187, "symmetry": "Bg", "relative_intensity": null, "raman_active": true, "kinetic_energy": "Pd 78%, O 22%"}, {"frequency_cm-1": 188, "symmetry": "Au (∥ b)", "relative_intensity": 5, "raman_active": false, "kinetic_energy": "Ge 69%, Pd 21%"}, {"frequency_cm-1": 289, "symmetry": "Ag", "relative_intensity": null, "raman_active": true, "kinetic_energy": "Pd 79%, O 21%"}, {"frequency_cm-1": 313, "symmetry": "Bu (⊥ b)", "relative_intensity": 12, "raman_active": false, "kinetic_energy": "Ge 59%, O 24%, Pd 17%"}, {"frequency_cm-1": 409, "symmetry": "Bg", "relative_intensity": null, "raman_active": true, "kinetic_energy": "O 93%", "motion": "stretches Ge–O"}, {"frequency_cm-1": 434, "symmetry": "Bu (⊥ b)", "relative_intensity": 64, "raman_active": false, "kinetic_energy": "O 74%, Ge 23%", "motion": "stretches Ge–O"}, {"frequency_cm-1": 436, "symmetry": "Au (∥ b)", "relative_intensity": 38, "raman_active": false, "kinetic_energy": "O 87%", "motion": "stretches Ge–O"}, {"frequency_cm-1": 496, "symmetry": "Bu (⊥ b)", "relative_intensity": 97, "raman_active": false, "kinetic_energy": "O 82%"}, {"frequency_cm-1": 512, "symmetry": "Ag", "relative_intensity": null, "raman_active": true, "kinetic_energy": "O 91%", "motion": "stretches Pd–O"}, {"frequency_cm-1": 525, "symmetry": "Ag", "relative_intensity": null, "raman_active": true, "kinetic_energy": "O 87%"}, {"frequency_cm-1": 527, "symmetry": "Bu (⊥ b)", "relative_intensity": 28, "raman_active": false, "kinetic_energy": "O 90%", "motion": "stretches Pd–O"}, {"frequency_cm-1": 533, "symmetry": "Ag", "relative_intensity": null, "raman_active": true, "kinetic_energy": "O 99%", "motion": "stretches Pd–O"}, {"frequency_cm-1": 539, "symmetry": "Bg", "relative_intensity": null, "raman_active": true, "kinetic_energy": "O 97%", "motion": "stretches Pd–O"}, {"frequency_cm-1": 549, "symmetry": "Au (∥ b)", "relative_intensity": 31, "raman_active": false, "kinetic_energy": "O 93%", "motion": "stretches Pd–O"}, {"frequency_cm-1": 558, "symmetry": "Ag", "relative_intensity": null, "raman_active": true, "kinetic_energy": "O 98%"}, {"frequency_cm-1": 558, "symmetry": "Bg", "relative_intensity": null, "raman_active": true, "kinetic_energy": "O 88%", "motion": "stretches Pd–O"}, {"frequency_cm-1": 564, "symmetry": "Au (∥ b)", "relative_intensity": 100, "raman_active": false, "kinetic_energy": "O 84%, Pd 16%", "motion": "stretches Pd–O"}, {"frequency_cm-1": 593, "symmetry": "Bu (⊥ b)", "relative_intensity": 16, "raman_active": false, "kinetic_energy": "O 84%", "motion": "stretches Pd–O"}, {"frequency_cm-1": 598, "symmetry": "Ag", "relative_intensity": null, "raman_active": true, "kinetic_energy": "O 93%"}, {"frequency_cm-1": 601, "symmetry": "Bu (⊥ b)", "relative_intensity": 0, "raman_active": false, "kinetic_energy": "O 86%", "motion": "stretches Ge–O and Pd–O"}, {"frequency_cm-1": 620, "symmetry": "Ag", "relative_intensity": null, "raman_active": true, "kinetic_energy": "O 89%", "motion": "stretches Pd–O and Ge–O"}, {"frequency_cm-1": 625, "symmetry": "Bu (⊥ b)", "relative_intensity": 8, "raman_active": false, "kinetic_energy": "O 85%", "motion": "stretches Pd–O"}]}, "ground_state": {"method": "r²SCAN+rVV10", "program": "dft", "energy_above_hull_meV_per_atom": 76, "magnetic_order": "none"}, "notes_on_the_results": {"notes": ["The second strongest line, at 496 cm⁻¹, is 97% as strong as the strongest, so a small error could make them change places.", "The Born charges, as means over directions and each element's atoms, are 3.06 for Pd, 4.24 for Ge and −1.73 for O. A line's dipole needn't follow from the mean Born charges, since their principal values run from 0.90 to 4.52 for Pd, from 1.62 to 6.75 for Ge and from −3.15 to −0.37 for O."]}, "run_times": {"this_property": ["r²SCAN+rVV10 finite-difference Γ-point phonons with their ground state (9 atoms, 162 k-points): 46 s on 16 vCPUs (Intel Xeon).", "r²SCAN DFPT permittivity and Born charges with their ground state (9 atoms, 162 k-points, further k-points of its own for the field's response): 18 s on 16 vCPUs (AMD EPYC).", "Together these used 17 vCPU-minutes."]}}